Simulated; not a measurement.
{"formula": "LiICl6", "space_group": "C2/m", "property": "effective masses", "method": {"name": "r²SCAN+rVV10 without spin–orbit coupling or phonons, as the bare bands' conductivity masses, averaged over each edge's carriers at 300 K", "program": "The DFT code and BoltzTraP2 26.3.1", "known_error": "In our tests against HSE06 with spin–orbit coupling, r²SCAN's mean masses were 8% off for the electrons of 12 semiconductors and 13% off for the holes of nine, which were mostly too light."}, "notes": ["A carrier's mass is the harmonic mean over directions.", "The distance to the next band is the least at one k-point, among the states within 0.1 eV of the edge.", "Spin–orbit coupling on its heavy atoms can change the masses markedly.", "Coordinates of k are in the reciprocal axes of the conventional cell.", "The remaining notes are on the crystal's structure and ground state.", "The gap of a halide in r²SCAN+rVV10 is typically 25 to 35% too narrow, by our tests.", "With spin–orbit coupling a gap in r²SCAN+rVV10 is usually too narrow, so it needn't be nearer the real one than the gap without."], "caution": "Some of these results are doubtful; see the notes after them.", "values": {"electron_mass_mₑ": 1.1, "electron_masses_by_direction_mₑ": {"at 2° from c": 0.47, "at 2° from the normal to the bc plane": 4.0, "along b": 4.2}, "electron_mass_within_layers_mₑ": 0.84, "electron_density_of_states_mass_mₑ": 2.7, "effective_density_of_conduction_states_at_300_K_per_cm3": 1.1e+20, "conduction_bottom_at": "zone-boundary point k = (0.5, 0.5, 0)", "distance_to_the_next_conduction_band_eV": 0.51, "hole_mass_mₑ": 2.3, "hole_masses_by_direction_mₑ": {"at 4° from c": 1.0, "along b": 4.5, "at 4° from the normal to the bc plane": 9.2}, "hole_mass_within_layers_mₑ": 1.8, "hole_density_of_states_mass_mₑ": 6.7, "effective_density_of_valence_states_at_300_K_per_cm3": 4.4e+20, "valence_top_at": "zone-boundary point k = (0, 0, 0.5)", "distance_to_the_next_valence_band_eV": 0.26}, "structure": {"cell": {"a": 6.364, "b": 10.777, "c": 7.2, "beta": 124.8}, "sites": [["Li", "2a", 0, 0, 0], ["I", "2c", 0, 0, 0.5], ["Cl", "4i", 0.472, 0, 0.7346], ["Cl", "8j", 0.0046, 0.1606, 0.7543]], "relaxed_in": "r²SCAN+rVV10", "starting_structure": "a calculated one from the Alexandria database"}, "ground_state": {"method": "r²SCAN+rVV10", "program": "dft", "energy_above_hull_meV_per_atom": 46, "magnetic_order": "none"}, "notes_on_the_results": {"notes": ["HSE06 puts the valence top near k = (0.23, 0, −0.48), so the holes' masses may differ from these.", "The remaining notes are on the crystal's structure and ground state.", "The crystal's relaxation moved far from the starting structure."]}, "run_times": {"this_property": ["r²SCAN+rVV10 single point with band energies, 5 runs (8 atoms, 60 k-points): from 6 s (bands at 84 k-points) to 14 s (bands at 302 k-points) on 16 vCPUs, summing to 49 s.", "BoltzTraP2, band interpolation and Boltzmann transport (8 atoms, 5 bands, 610 irreducible k-points): 8 s on 4 vCPUs (AMD EPYC).", "Together these used 14 vCPU-minutes."]}}